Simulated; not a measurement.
{"material": "GaN with Ca on 25% of the cation sites and Ge on 25% of the cation sites, stress-free", "series": ["GaN with 12 Ca on cation sites and 12 X on cation sites, in a cell of 48 formula units, stress-free: the element X changes", "GaN with 12 X on cation sites and 12 Ge on cation sites, in a cell of 48 formula units, stress-free: the element X changes", "GaN with n Ca on cation sites and n Ge on cation sites, in a cell of 48 formula units, stress-free: the number n changes"], "method": "Plane-wave PAW DFT in our DFT code, with static nuclei, in a neutral periodic cell of 48 formula units, Ga24Ca12Ge12N48. Structures were searched with the learned potential PET-MAD, which also proposed the steps, and relaxed on r²SCAN+rVV10's forces at the k-point (¼, ¼, ¼). Values in r²SCAN, PBEsol and LDA are each relaxed again in that functional, on its own lattice, and HSE06's are single points on the r²SCAN+rVV10 structures. Energies, gaps and charges are taken on four k-points that include Γ, after a search for lower electronic states, which also tries spin in the main method, and in the others if the gap is narrow. A gap is between the last filled and the first empty level there, a defect's included. The smooth cutoff is centred at 570 eV, or 510 eV in HSE06. The cell's size and c/a are free, and it keeps its hexagonal or cubic shape. The cations are in one fixed quasi-random arrangement. Coordinations are Hoppe's effective ones, with their weighted bond lengths. The layered structure is the wurtzite's own cell, relaxed with each column's mean buckling held at zero, so it needn't be a minimum. Rock salt and zinc blende have a quasi-random arrangement of their own. Two cells' levels are lined up by the mean electrostatic potential at their N atoms. There is no vibrational, surface or interface energy.", "known_errors": ["The checks against measurements give mean differences, for r²SCAN+rVV10 unless another method is named. Our marks were set beforehand. A value's is in brackets, and changes between compositions or stresses have to be within 50% of their size, with 80% going the right way.", "The lattice constant a, against AlScN and GaScN films: 0.8% off on 13 values (mark 1%); the changes are 31% off; 9 of 9 go the right way. This met our marks.", "The ratio c/a, against AlScN, AlBN, GaScN and ZnMgO films: 0.9% off on 20 values (mark 1.5%); the changes are 33% off; 12 of 12 go the right way. This met our marks.", "The HSE06 gap, against AlScN, AlBN, AlYN and ZnMgO films: 12% off on 13 values (mark 10%); the changes are 39% off; 7 of 8 go the right way. This missed our marks.", "The dopant's share past which rock salt is lower than wurtzite, against where it first appears in films: 33% off on 4 values (mark 25%). This missed our marks. It's 49% against 35 to 40% in AlScN, 37% against 58% in ZnMgO, and 19% against 30% in AlCrN.", "Other dopants weren't checked, nor the effects of vacancies or strain.", "VASP's r²SCAN+rVV10 differs by 1% on 7 energies (of 339 meV per formula unit on average).", "In undoped crystals, on 33 energies (of 350 meV per formula unit on average), the differences from the RPA are 3% for r²SCAN+rVV10, 5% for r²SCAN, 9% for PBEsol, 6% for LDA and 4% for HSE06.", "A doped cell's stress-free phases are searched twice, the second time harder. So a lower form may remain.", "Another quasi-random arrangement of the dopants changed 36 energies between phases by 5% on average, and 27 meV per formula unit at most."], "doubts": ["Some of these results are doubtful; see the notes after them."], "energy_over_the_wurtzite_phase_meV_per_formula_unit": {"layered hexagonal (held flat)": {"r²SCAN+rVV10": 340.2, "r²SCAN": 348.1, "PBEsol": 307.3, "LDA": 311.1, "HSE06": 352.8, "methods_agree_on_the_sign": "yes"}, "rock salt": {"r²SCAN+rVV10": 433.2, "PBEsol": 392.3, "LDA": 389.0, "HSE06": 496.0, "methods_agree_on_the_sign": "yes among these, but there is no value in r²SCAN"}, "zinc blende": {"r²SCAN+rVV10": 73.2, "r²SCAN": 72.8, "PBEsol": 65.4, "LDA": 66.3, "HSE06": 75.0, "methods_agree_on_the_sign": "yes"}}, "lowest_of_these": {"r²SCAN+rVV10": "wurtzite", "r²SCAN": "wurtzite", "PBEsol": "wurtzite", "LDA": "wurtzite", "HSE06": "wurtzite"}, "changes": {"from": "GaN, stress-free", "the layered hexagonal (held flat) phase's energy over the wurtzite phase's, in meV per formula unit": {"r²SCAN+rVV10": -150.0, "r²SCAN": -147.3, "PBEsol": -160.8, "LDA": -175.9, "HSE06": -136.9, "methods_agree_on_the_sign": "yes"}, "the rock salt phase's energy over the wurtzite phase's, in meV per formula unit": {"r²SCAN+rVV10": -458.1, "PBEsol": -468.2, "LDA": -491.6, "HSE06": -459.1, "methods_agree_on_the_sign": "yes among these, but there is no value in r²SCAN"}, "the zinc blende phase's energy over the wurtzite phase's, in meV per formula unit": {"r²SCAN+rVV10": 59.5, "r²SCAN": 58.8, "PBEsol": 53.8, "LDA": 55.5, "HSE06": 56.1, "methods_agree_on_the_sign": "yes"}, "the wurtzite phase's gap, in eV": {"r²SCAN+rVV10": -1.3, "r²SCAN": -1.3, "PBEsol": -1.19, "LDA": -1.28, "HSE06": -1.36, "methods_agree_on_the_sign": "yes"}, "the wurtzite phase's last filled and first empty levels, in eV": {"HSE06": [0.41, -0.95]}}, "phases": {"wurtzite": {"search": "PET-MAD relaxed 51 starts, of which 51 kept this phase, and r²SCAN+rVV10 refined 2.", "r²SCAN+rVV10": {"a_A": 3.322, "c_A": 5.277, "c_over_a": 1.588, "mean_u": 0.3834, "least_and_most_buckling_of_a_column_A": [0.26, 0.81], "volume_per_cation_site_A3": 25.22, "by_element": {"Ga": {"coordination": 3.8, "bond_A": 1.956, "bader_charge_e": 1.64}, "Ca": {"coordination": 4.0, "bond_A": 2.283, "bader_charge_e": 1.46}, "Ge": {"coordination": 3.7, "bond_A": 1.871, "bader_charge_e": 2.01}, "N": {"coordination": 3.2, "bond_A": 1.945, "bader_charge_e": -1.68}}}, "r²SCAN": {"a_A": 3.331, "c_A": 5.291}, "PBEsol": {"a_A": 3.326, "c_A": 5.285}, "LDA": {"a_A": 3.294, "c_A": 5.234}, "gap_eV": {"r²SCAN+rVV10": 1.07, "r²SCAN": 1.06, "PBEsol": 0.7, "LDA": 0.85, "HSE06": 1.9}}, "layered hexagonal (held flat)": {"r²SCAN+rVV10": {"a_A": 3.488, "c_A": 4.662, "c_over_a": 1.337, "mean_u": 0.5, "least_and_most_buckling_of_a_column_A": [0.0, 0.0], "volume_per_cation_site_A3": 24.55, "by_element": {"Ga": {"coordination": 3.7, "bond_A": 1.978, "bader_charge_e": 1.64}, "Ca": {"coordination": 4.7, "bond_A": 2.306, "bader_charge_e": 1.45}, "Ge": {"coordination": 3.9, "bond_A": 1.906, "bader_charge_e": 2.01}, "N": {"coordination": 3.3, "bond_A": 1.975, "bader_charge_e": -1.69}}}, "r²SCAN": {"a_A": 3.491, "c_A": 4.704}, "PBEsol": {"a_A": 3.498, "c_A": 4.634}, "LDA": {"a_A": 3.462, "c_A": 4.582}, "gap_eV": {"r²SCAN+rVV10": 0.82, "r²SCAN": 0.83, "PBEsol": 0.44, "LDA": 0.52, "HSE06": 1.61}, "last_filled_and_first_empty_levels'_shifts_from_the_wurtzite_phase_eV": {"HSE06": [0.21, -0.08]}}, "rock salt": {"search": "PET-MAD relaxed 35 starts, of which 16 kept this phase, and r²SCAN+rVV10 refined 3.", "r²SCAN+rVV10": {"a_A": 4.452, "volume_per_cation_site_A3": 22.06, "by_element": {"Ga": {"coordination": 4.2, "bond_A": 2.03, "bader_charge_e": 1.62}, "Ge": {"coordination": 4.5, "bond_A": 1.972, "bader_charge_e": 2.0}, "Ca": {"coordination": 5.7, "bond_A": 2.401, "bader_charge_e": 1.46}, "N": {"coordination": 3.8, "bond_A": 2.039, "bader_charge_e": -1.67}}}, "PBEsol": {"a_A": 4.449}, "LDA": {"a_A": 4.4}, "gap_eV": {"r²SCAN+rVV10": 1.6, "PBEsol": 1.21, "LDA": 1.43, "HSE06": 2.34}, "last_filled_and_first_empty_levels'_shifts_from_the_wurtzite_phase_eV": {"HSE06": [-0.29, 0.15]}}, "zinc blende": {"search": "PET-MAD relaxed 51 starts, of which 51 kept this phase, and r²SCAN+rVV10 refined 2.", "r²SCAN+rVV10": {"a_A": 4.658, "volume_per_cation_site_A3": 25.27, "by_element": {"Ga": {"coordination": 3.8, "bond_A": 1.957, "bader_charge_e": 1.61}, "Ge": {"coordination": 3.8, "bond_A": 1.884, "bader_charge_e": 2.0}, "Ca": {"coordination": 3.9, "bond_A": 2.257, "bader_charge_e": 1.44}, "N": {"coordination": 3.3, "bond_A": 1.952, "bader_charge_e": -1.67}}}, "r²SCAN": {"a_A": 4.67}, "PBEsol": {"a_A": 4.664}, "LDA": {"a_A": 4.618}, "gap_eV": {"r²SCAN+rVV10": 0.9, "r²SCAN": 0.9, "PBEsol": 0.56, "LDA": 0.72, "HSE06": 1.73}, "last_filled_and_first_empty_levels'_shifts_from_the_wurtzite_phase_eV": {"HSE06": [0.16, -0.01]}}}, "r²SCAN+rVV10_structure_of_the_wurtzite_phase": {"cell_A": [[9.967, 0.0, 0.0], [0.0, 11.509, 0.0], [0.0, 0.0, 10.554]], "fractional_positions": {"Ga": "0.9982 0.9948 0.9985; 0.1748 0.2472 0.9999; 0.9927 0.0062 0.4973; 0.1592 0.2559 0.5039; 0.9896 0.1733 0.7496; 0.1503 0.4128 0.7459; 0.9851 0.6598 0.2525; 0.9980 0.5010 0.5066; 0.9959 0.6584 0.7455; 0.3372 0.1700 0.2560; 0.5047 0.4190 0.2598; 0.5003 0.2523 0.5003; 0.5059 0.9273 0.2596; 0.5157 0.9092 0.7531; 0.8314 0.2581 0.9925; 0.6715 0.0000 0.5024; 0.8379 0.2483 0.5049; 0.6705 0.1686 0.7467; 0.8329 0.4184 0.7457; 0.6691 0.4975 0.0062; 0.8212 0.9171 0.2632; 0.6699 0.5007 0.5030; 0.8320 0.7544 0.5029; 0.6741 0.6659 0.7468", "Ca": "0.9944 0.1659 0.2315; 0.1646 0.4210 0.2441; 0.1574 0.9104 0.2271; 0.1438 0.9110 0.7626; 0.3540 0.9991 0.9899; 0.3326 0.9968 0.4939; 0.3335 0.1648 0.7352; 0.5140 0.4122 0.7521; 0.3307 0.4921 0.9948; 0.3355 0.6819 0.7418; 0.6997 0.0048 0.0056; 0.8337 0.7487 0.9912", "Ge": "0.9948 0.4942 0.9935; 0.1715 0.7389 0.0122; 0.1398 0.7541 0.5018; 0.5099 0.2563 0.0069; 0.5026 0.7438 0.9986; 0.3396 0.6578 0.2572; 0.3254 0.4920 0.5136; 0.5144 0.7527 0.5015; 0.6646 0.1717 0.2579; 0.8219 0.4208 0.2500; 0.6653 0.6676 0.2565; 0.8381 0.9250 0.7373", "N": "0.9551 0.9847 0.1706; 0.1902 0.2419 0.1772; 0.9982 0.1712 0.4467; 0.1644 0.4278 0.4571; 0.9730 0.0185 0.6756; 0.1377 0.2585 0.6857; 0.9995 0.1658 0.9435; 0.1335 0.4053 0.9368; 0.9619 0.5046 0.1742; 0.1678 0.7038 0.1915; 0.9910 0.6623 0.4376; 0.1371 0.9010 0.4466; 0.9905 0.4995 0.6893; 0.1377 0.7343 0.6681; 0.0289 0.6473 0.9356; 0.1572 0.8941 0.9871; 0.3537 0.0084 0.2176; 0.5121 0.2532 0.1992; 0.3299 0.1956 0.4411; 0.4977 0.4262 0.4504; 0.3484 0.9691 0.7177; 0.5257 0.2376 0.6711; 0.3532 0.1986 0.9456; 0.5248 0.4069 0.9693; 0.3614 0.5112 0.2096; 0.5048 0.7458 0.1938; 0.3371 0.6714 0.4444; 0.5276 0.8984 0.4383; 0.3150 0.4893 0.6861; 0.5345 0.7534 0.6709; 0.3357 0.6864 0.9601; 0.5391 0.8847 0.9372; 0.6652 0.0143 0.2200; 0.8012 0.2720 0.1833; 0.6710 0.1708 0.4361; 0.8332 0.4184 0.4305; 0.6763 0.9991 0.6903; 0.8290 0.2573 0.6911; 0.6665 0.1882 0.9343; 0.8348 0.4259 0.9373; 0.6690 0.5092 0.2031; 0.8171 0.7475 0.2123; 0.6631 0.6648 0.4362; 0.8307 0.9159 0.4468; 0.6944 0.5147 0.6785; 0.8360 0.7569 0.6918; 0.6388 0.6477 0.9331; 0.8676 0.9182 0.9023"}}, "notes_on_the_results": {"doubts": ["In r²SCAN, the rock salt phase distorted past our own limit of 0.40 Å rms. It ended 0.81 Å rms from that lattice's sites."]}, "run_times": ["one phase's search with PET-MAD, and its r²SCAN+rVV10 relaxations in our DFT code, 6 runs (96 atoms): 126 to 556 s each on 8 vCPUs (AMD EPYC, AMD EPYC 9755, Intel Xeon).", "one route's r²SCAN+rVV10 relaxations and elastic bands in our DFT code, with starts and steps from PET-MAD (96 atoms): 1,032 s on 8 vCPUs (AMD EPYC 9755).", "r²SCAN+rVV10 single points in our DFT code, with a search for lower electronic states and Bader charges (96 atoms): 793 s on 8 vCPUs (AMD EPYC 9755).", "the phases, bands and saddle relaxed again in r²SCAN, in our DFT code, with steps from PET-MAD (96 atoms): 1,048 s on 8 vCPUs (AMD EPYC 9755).", "r²SCAN single points in our DFT code, with a search for lower electronic states (96 atoms): 141 s on 8 vCPUs (AMD EPYC 9755).", "the phases, bands and saddle relaxed again in PBEsol, in our DFT code, with steps from PET-MAD (96 atoms): 558 s on 8 vCPUs (AMD EPYC 9755).", "PBEsol single points in our DFT code, with a search for lower electronic states (96 atoms): 528 s on 8 vCPUs (AMD EPYC 9755).", "the phases, bands and saddle relaxed again in LDA, in our DFT code, with steps from PET-MAD (96 atoms): 641 s on 8 vCPUs (AMD EPYC 9755).", "LDA single points in our DFT code, with a search for lower electronic states (96 atoms): 285 s on 8 vCPUs (AMD EPYC 9755).", "HSE06 single points in our DFT code, with a search for lower electronic states (96 atoms): 133 s on one H100."]}